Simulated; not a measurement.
{"formula": "Ca2GaAlO5", "space_group": "Ima2", "property": "piezoelectric response", "method": {"name": "r²SCAN, from the Berry phases and stresses of strained cells, the Born charges and the vibrations at Γ, at 0 K", "program": "dft", "known_error": "In our tests of r²SCAN on three crystals like wurtzite, d₃₃ was 2 to 20% from the measured one, and a soft crystal's coefficients, or those whose electrons' and atoms' parts largely cancel, can be much further off."}, "notes": ["The coefficients are the independent ones of one domain, in Voigt's notation, with x along a and y in the plane of a and b. e is for a held strain, and d for a free crystal. Both change sign in the inverted crystal.", "The remaining notes are on the crystal's structure and ground state.", "The gap in r²SCAN is typically 20 to 30% too narrow, by our tests."], "values": {"largest_longitudinal_e_C_per_m2": 0.76, "largest_longitudinal_d_pC_per_N": 4.8, "largest_shear_d_pC_per_N": 8.7, "size_of_hydrostatic_d_pC_per_N": 0.8, "largest_longitudinal_g_mV_m_per_N": 35.5, "largest_thickness_coupling_k2_percent": 1.7, "largest_shear_thickness_coupling_k2_percent": 3.7, "largest_clamped_film_e31f_C_per_m2": 0.89, "largest_harvesting_figure_GPa": 6.1, "e_C_per_m2": {"e15": -0.37, "e24": -0.01, "e31": -0.58, "e32": -0.18, "e33": 0.76}, "d_pC_per_N": {"d15": -4.2, "d24": -0.2, "d31": -5.4, "d32": 1.3, "d33": 4.8}, "elastic_constants_GPa": {"C11": 242, "C12": 143, "C13": 109, "C22": 249, "C23": 52.8, "C33": 264, "C44": 68.3, "C55": 89.3, "C66": 99.4}}, "structure": {"cell": {"a": 14.725, "b": 5.388, "c": 5.236}, "sites": [["Ca", "8c", 0.1056, 0.0222, 0], ["Ga", "4b", 0.25, 0.5685, 0.0443], ["Al", "4a", 0, 0, 0.4926], ["O", "4b", 0.25, 0.6117, 0.4026], ["O", "8c", 0.0095, 0.7475, 0.2435], ["O", "8c", 0.1375, 0.0549, 0.4733]], "relaxed_in": "r²SCAN", "starting_structure": "a calculated one from the Open Quantum Materials Database"}, "ground_state": {"method": "r²SCAN", "program": "dft", "energy_above_hull_meV_per_atom": 0, "magnetic_order": "none"}, "notes_on_the_results": {"notes": ["The longitudinal e is largest in size along c, at +0.76 C/m². Of that, −0.25 comes from the electrons with the atoms held, and +1.01 from the atoms' shifts.", "A plate's most nearly longitudinal thickness vibration has a coupling k² of up to 1.7%, with the plate's normal along c. Along it, the static permittivity with the cell held is 14.6, and the stiffness against stretching is 264 GPa. A shear thickness vibration's k² is up to 3.7%, with the normal along (x, y, z) = (0.55, 0.00, 0.84). Its motion is along (x, y, z) = (0.83, 0.00, −0.55), with an e of 0.59 C/m² in size and a stiffness at zero field of 74.8 GPa. The static permittivity along that normal is 13.8.", "In a film that its substrate holds in the plane, the transverse coefficient e₃₁,f, which is the charge on its faces for a stretch in the plane, is up to 0.89 C/m² in size, with the film's normal along c. With that normal, e₃₁,f is −0.89 C/m² for a stretch along (x, y, z) = (1.00, 0.00, 0.00), against −0.33 for one across that. Of the −0.89, +0.24 comes from the electrons with the atoms held, and −1.13 from the atoms' shifts. The harvesting figure e₃₁,f²/ε is up to 6.1 GPa, with the normal along c, where the film's relative permittivity is 14.8.", "In size, the largest longitudinal d is 4.8 pC/N, along c. The largest voltage coefficient g of a plate with electrodes on its faces, which is d over the free crystal's permittivity, both along its normal, is 35.5 mV m/N, along c. The largest shear coefficient of any cut is 8.7 pC/N in size, with the field along (x, y, z) = (0.53, 0.00, 0.85), and the shear in a plane that contains the field. The hydrostatic coefficient, which is the polarisation that an equal pressure on all sides gives, is 0.8 pC/N in size. For a field along the polar axis, in whichever sense gives the larger result, the least of the three principal strain coefficients is −4.8 pC/N."]}, "run_times": {"this_property": ["r²SCAN DFPT Γ-point phonons, permittivity and Born charges with their ground state (18 atoms, 72 k-points, further k-points of its own for the field's response): 40 s on 16 vCPUs (AMD EPYC).", "r²SCAN single point with Berry-phase polarisation, 7 runs (18 atoms, 5×5×5 k-mesh): 22 to 29 s each on 4 vCPUs (AMD EPYC), summing to 3.1 min.", "Together these used 23 vCPU-minutes."]}}